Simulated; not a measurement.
{"reaction": "[Ce(H₂O)₈]³⁺ + C₇H₄O₃²⁻ ⇌ [Ce(C₇H₄O₃)(H₂O)₆]⁺ + 2 H₂O", "what": "Binding of C₇H₄O₃²⁻, to give Ce(III) with 1 × salicylate, at a net charge of +1", "ligand": {"name": "salicylate", "as_a_neutral_molecule": "C₇H₆O₃", "SMILES_without_its_movable_protons,_and_with_its_donors_numbered": "[O-:1]c1ccccc1C([O-:2])=[O:3]"}, "about": "An equilibrium in water at 25 °C and infinite dilution, of the sort that decides what wet etches, cleans and polishes dissolve and keep in solution. A complex here has one central atom, and is given in its lowest form found, with whatever number of bound waters that has. Ions and ligands are crossed to fill series, so many of these species would really precipitate, polymerise or react further, or form too slowly to be seen, and none of that is considered.", "series": ["Binding of C₇H₄O₃²⁻, to give M(III) with 1 × salicylate, at a net charge of +1", "Binding of L, with a charge of −2, to give Ce(III) with 1 × L, at a net charge of +1", "Binding of C₇H₄O₃²⁻, to give Ce(III) with n × salicylate, at a net charge of +3 − 2n"], "method": {"solvent": "There are two models of the water, both inside a continuum. The fuller one gives each solute 12 explicit outer waters, beyond any that are bound to its centre. The other has no outer waters. The continuum has no hydrogen bonds, and hydrates small or highly charged ions too weakly, so without outer waters a reaction that neutralises charge is often too favourable by many powers of ten.", "structures": "The learned potential OrbMol-v2, with a cheap continuum and corrections from DFT, searched the number of bound waters, the donors, the protons' places, the shape and the conformation. The lowest forms were then relaxed in B3LYP-D4 by PySCF, in C-PCM water with SMD's radii, with def2-SVP on H to F, def2-TZVP on heavier atoms (less the main groups' f functions), and diffuse functions on N, chalcogens and halogens. They were ranked by their free energy in ωB97M-V, the main method, less 8 kJ/mol for each bound water, which is our estimate of its gain from outer waters. The lowest was given outer waters, as were any close second and any likely form with one or two more bound waters, which may last only among outer ones. The lowest of those was then taken, by that method and the potential's vibrations, or by DFT's own where those were in doubt. It's used in every method. The model with no outer waters uses the form from which that cluster was begun, which needn't be its own lowest. Except under its clusters, a species is described below as it is with no outer waters.", "outer_waters": "The learned potential searched about 250 arrangements of the outer waters on that form, and B3LYP-D4 relaxed the whole of the likeliest cluster in which the solute keeps its protons and ligands. Its vibrations are from one-sided differences of DFT's forces, less the potential's estimate of their anharmonic error. A solute X has the chemical potential of X(H₂O)₁₂, less that of (H₂O)₁₂ at a twelfth of the liquid's concentration. One minimum so stands for the liquid's many arrangements. Bound waters may come off as it relaxes, which leaves more than 12 outer ones, and those further ones are subtracted at water's own chemical potential. The solute's conformation isn't searched again among the waters, so it may keep an inner hydrogen bond that they would really open. A free ligand, or an ion with only water's ligands, usually has the mean of two or three independent searches. Any CCSD(T) value with outer waters is ωB97M-V's, plus what CCSD(T) changes in the reaction without them, in which each proton is for this counted as H₃O⁺ less H₂O. There is none if a species has another form among the waters.", "free_energies": "All methods share the terms for nuclear motion: a rigid rotor with B3LYP-D4's unscaled harmonic vibrations, from differences of its forces, with Grimme's free-rotor entropy for modes under about 100 cm⁻¹. Small imaginary wavenumbers, which waters' nearly free turns often give, count as real. The terms include the spin's multiplicity and the symmetry number, which for a complex and its clusters is that of its donors on the nearest ideal polyhedron, halved if it's chiral and its ligand isn't. A linear complex has the whole molecule's, if that is larger. Other forms, conformers and orbital degeneracy aren't counted. Solutes are at 1 mol/L, and water is the pure liquid.", "stand_ins": "So it searched again, with a closed-shell element standing in for the centre, for the forms and outer waters of [Ce(H₂O)₈]³⁺, and for the forms and outer waters of [Ce(C₇H₄O₃)(H₂O)₆]⁺. DFT relaxed both results with the real element, and the second was taken if it was clearly lower or a new form.", "energies": "Final energies are single points by PySCF, in the def2-TZVPD basis with density fitting, in SMD's continuum of water at 25 °C, with SMD18's radii for Br and I and at least 2 Å for each metal. Elements past Kr have def2's scalar-relativistic core potentials, and there is no other relativity, no spin–orbit coupling and no counterpoise correction. The second continuum is C-PCM, with 1.2 times the van der Waals radii (1.32 Å for H, and at least 2.4 Å for metals) and no surface tensions. The values in a vacuum are on the same structures. There most ions with two or more negative charges don't bind their last electrons, which only the basis holds in. Ce has def2-TZVP, with no diffuse functions. Open shells are unrestricted. Several fillings of the centre's open shell were tried where its levels lie close. ", "water": "With outer waters, a water molecule's chemical potential is the step from (H₂O)₁₂ to (H₂O)₁₃, by the means of about 16 searches of each. Without them, it's that of one molecule in the continuum, at 55.34 mol/L.", "properties": "Charges, spins and Wiberg's bond orders are of ωB97M-V's orbitals in SMD, in intrinsic atomic orbitals that are built on the free atoms' Hartree–Fock orbitals. The frontier levels are that calculation's too, where the lowest empty one is often a diffuse state, and the dipole is about the centre of mass.", "tests": "Of 464 species that were searched again with twice the starts, 13 came out over 14 kJ/mol lower with outer waters, which is 2.5 powers of ten in a constant, and 13 as much higher. The largest fall was 25 kJ/mol. Of 925 searches of outer waters on ions that had several, 1 ended over 25 kJ/mol above their middle one, or the lower of two. Such a stray is left out, but wouldn't be noticed in a complex with a ligand, which nearly always has only one. In 189 reactions with no outer waters, ωB97M-V/def2-QZVPPD was 2.9 kJ/mol from the main method on average (4.2% of their free energies' mean size). In 189 reactions with no outer waters, ωB97M-V by Psi4 was 0.9 kJ/mol from the main method on average (1.3% of their free energies' mean size).", "runs": "The runs below include those on rival forms, whose warnings needn't apply to the forms that are used."}, "results": [{"model": "with 12 outer waters", "equation": "[Ce(H₂O)₈]³⁺ + C₇H₄O₃²⁻ ⇌ [Ce(C₇H₄O₃)(H₂O)₆]⁺ + 2 H₂O", "known_error": "Against 553 binding constants that were measured, or follow from measured constants, ωB97M-V's values with 12 outer waters were 2.5 powers of ten off on average (50% of their mean size), with a mean error of +1.8. The other methods' average misses were: PBE0-D3(BJ) 3.3, r²SCAN-D4 2.9, CCSD(T) 2.5 (on 131). Between like-charged cases that differ only in the ion or the ligand, the 2741 changes were off by 67% of their measured mean size, and 92% of the 1754 of a power of ten or more had the right sign. Within one oxidation state, the 2708 changes were off by 67% of their measured mean size, and 92% of the 1736 of a power of ten or more had the right sign. The check of ωB97M-V, whose marks were 2 powers of ten, 50% and 85%, was missed. For the 172 with a ligand that we class, like this one, as binding by two donors, the mean error was +2.3, with a standard deviation of 1.8. For the 22 with this case's charges, the mean error was +1.6, with a standard deviation of 1.7. For the 12 with this ion, the mean error was +1.8, with a standard deviation of 2.0. For the 8 with this ligand, the mean error was +1.3, with a standard deviation of 1.3.", "scatter": "Independent searches of one solute's outer waters scatter by about 6 kJ/mol, which here is a standard deviation of about 1.4 in the value.", "log₁₀ K of binding": {"ωB97M-V": 10.4, "PBE0-D3(BJ)": 11.6, "r²SCAN-D4": 11.1}, "agreement": "The 3 methods agree in sign, and span 1.2, or 12% of ωB97M-V's value. They share the structures and the model of the water, whose errors aren't in that spread."}, {"model": "with no outer waters", "equation": "[Ce(H₂O)₈]³⁺ + C₇H₄O₃²⁻ ⇌ [Ce(C₇H₄O₃)(H₂O)₆]⁺ + 2 H₂O", "known_error": "Against 553 binding constants that were measured, or follow from measured constants, ωB97M-V's values with no outer waters were 9.3 powers of ten off on average (185% of their mean size), with a mean error of +9.3. The other methods' average misses were: PBE0-D3(BJ) 10.0, r²SCAN-D4 10.1, LC-ωPBE-D3(BJ) 10.4, CCSD(T) 9.1 (on 188). Between like-charged cases that differ only in the ion or the ligand, the 2741 changes were off by 121% of their measured mean size, and 93% of the 1754 of a power of ten or more had the right sign. Within one oxidation state, the 2708 changes were off by 120% of their measured mean size, and 93% of the 1736 of a power of ten or more had the right sign. The check of ωB97M-V, whose marks were 2 powers of ten, 50% and 85%, was missed. For the 172 with a ligand that we class, like this one, as binding by two donors, the mean error was +9.8, with a standard deviation of 4.6. For the 22 with this case's charges, the mean error was +14.4, with a standard deviation of 6.3. For the 12 with this ion, the mean error was +8.8, with a standard deviation of 4.4. For the 8 with this ligand, the mean error was +15.1, with a standard deviation of 3.9.", "log₁₀ K of binding": {"ωB97M-V": 19.3, "PBE0-D3(BJ)": 20.1, "r²SCAN-D4": 20.4, "LC-ωPBE-D3(BJ)": 19.7}, "agreement": "The 4 methods agree in sign, and span 1.1, or 6% of ωB97M-V's value. They share the structures and the model of the water, whose errors aren't in that spread.", "in_another_continuum": {"ωB97M-V in C-PCM": 32.9}}], "free_energy's_parts_kJ_per_mol": {"ωB97M-V energy in a vacuum": -2206.5, "ωB97M-V SMD solvation": 2099.6, "B3LYP-D4 nuclear motion, with spin and symmetry": -3.5, "total with no outer waters": -110.4, "ωB97M-V change to the model with outer waters": 50.8, "total with 12 outer waters": -59.6}, "species": [{"species": "[Ce(H₂O)₈]³⁺", "spin": "doublet", "spins_tried": ["doublet"], "ωB97M-V_⟨S²⟩": 0.75, "coordination_number": 8, "shape": "square antiprismatic", "bonds_to_the_centre": [{"donor": "H₂O", "B3LYP-D4_lengths_Å": [2.553, 2.557, 2.558, 2.562, 2.57, 2.571, 2.587, 2.587], "ωB97M-V_bond_orders": [0.32, 0.32, 0.32, 0.32, 0.31, 0.31, 0.3, 0.3]}], "ωB97M-V_charges_e": {"Ce": 1.59, "H₂O, on average": 0.18}, "ωB97M-V_spin_on_the_centre": 1.0, "most_positive_proton": {"on": "O", "ωB97M-V_charge_e": 0.432, "B3LYP-D4_bond_length_Å": 0.971}, "ωB97M-V_levels_eV": {"highest filled": -9.406, "lowest empty": 0.148}, "ωB97M-V_dipole_D": 0.64, "ωB97M-V_SMD_solvation_energy_kJ_per_mol": -1853.2, "B3LYP-D4_zero_point_energy_kJ_per_mol": 493.0, "symmetry_number": 8, "searched": {"relaxations by the learned potential": 528, "constitutions ranked by DFT": 22, "forms that DFT began to relax": 13}, "other_forms": [{"form": "[Ce(H₂O)₉]³⁺", "spin": "doublet", "shape": "tricapped trigonal prismatic", "donors": {"H₂O": 9}, "free_energy_above_it_with_no_outer_waters_kJ_per_mol": {"ωB97M-V": -2.5, "PBE0-D3(BJ)": 3.0, "r²SCAN-D4": -5.6, "LC-ωPBE-D3(BJ)": 4.5}}, {"form": "[Ce(H₂O)₇]³⁺", "spin": "doublet", "shape": "capped octahedral", "donors": {"H₂O": 7}, "free_energy_above_it_with_no_outer_waters_kJ_per_mol": {"ωB97M-V": 10.2, "PBE0-D3(BJ)": 6.1, "r²SCAN-D4": 14.4, "LC-ωPBE-D3(BJ)": 4.2}}], "forms_compared_with_outer_waters": {"about": "Each is from its own search, and as DFT left it. ", "forms": [{"form": "[Ce(H₂O)₈]³⁺", "spin": "doublet", "shape": "square antiprismatic", "donors": {"H₂O": 8}}, {"form": "[Ce(H₂O)₉]³⁺", "spin": "doublet", "shape": "capped square antiprismatic", "donors": {"H₂O": 9}}]}, "its_clusters_with_outer_waters": [{"hydrogen_bonds_given_to_the_outer_waters": 15, "hydrogen_bonds_taken_from_them": 6, "ωB97M-V_charge_on_them_e": 0.63, "B3LYP-D4_bonds_to_the_centre_Å": {"H₂O": [2.527, 2.54, 2.597, 2.598, 2.6, 2.601, 2.615, 2.618]}, "ωB97M-V_chemical_potential_less_that_with_no_outer_waters_kJ_per_mol": -4.1}, {"hydrogen_bonds_given_to_the_outer_waters": 15, "hydrogen_bonds_taken_from_them": 2, "ωB97M-V_charge_on_them_e": 0.85, "B3LYP-D4_bonds_to_the_centre_Å": {"H₂O": [2.527, 2.531, 2.538, 2.554, 2.568, 2.568, 2.625, 2.665]}, "ωB97M-V_chemical_potential_less_that_with_no_outer_waters_kJ_per_mol": -20.2}]}, {"species": "C₇H₄O₃²⁻", "spin": "singlet", "ωB97M-V_most_negative_donor's_charge_e": -0.87, "ωB97M-V_levels_eV": {"highest filled": -7.191, "lowest empty": 1.165}, "ωB97M-V_dipole_D": 13.85, "ωB97M-V_SMD_solvation_energy_kJ_per_mol": -875.1, "B3LYP-D4_zero_point_energy_kJ_per_mol": 245.5, "symmetry_number": 1, "searched": {"relaxations by the learned potential": 176, "constitutions ranked by DFT": 1, "forms that DFT began to relax": 2}, "its_clusters_with_outer_waters": [{"hydrogen_bonds_given_to_the_outer_waters": 0, "hydrogen_bonds_taken_from_them": 7, "ωB97M-V_charge_on_them_e": -0.63, "ωB97M-V_chemical_potential_less_that_with_no_outer_waters_kJ_per_mol": -45.5}, {"hydrogen_bonds_given_to_the_outer_waters": 0, "hydrogen_bonds_taken_from_them": 7, "ωB97M-V_charge_on_them_e": -0.59, "ωB97M-V_chemical_potential_less_that_with_no_outer_waters_kJ_per_mol": -43.6}, {"hydrogen_bonds_given_to_the_outer_waters": 0, "hydrogen_bonds_taken_from_them": 8, "ωB97M-V_charge_on_them_e": -0.63, "ωB97M-V_chemical_potential_less_that_with_no_outer_waters_kJ_per_mol": -55.2}]}, {"species": "[Ce(C₇H₄O₃)(H₂O)₆]⁺", "spin": "doublet", "spins_tried": ["doublet"], "ωB97M-V_⟨S²⟩": 0.751, "coordination_number": 8, "shape": "square antiprismatic", "bonds_to_the_centre": [{"donor": "phenolic O of C₇H₄O₃", "B3LYP-D4_lengths_Å": [2.294], "ωB97M-V_bond_orders": [0.63]}, {"donor": "carboxyl O of C₇H₄O₃", "B3LYP-D4_lengths_Å": [2.365], "ωB97M-V_bond_orders": [0.51]}, {"donor": "H₂O", "B3LYP-D4_lengths_Å": [2.604, 2.63, 2.633, 2.636, 2.657, 2.664], "ωB97M-V_bond_orders": [0.29, 0.27, 0.27, 0.26, 0.25, 0.25]}], "ωB97M-V_charges_e": {"Ce": 1.42, "C₇H₄O₃": -1.3, "H₂O, on average": 0.15}, "ωB97M-V_spin_on_the_centre": 1.01, "most_positive_proton": {"on": "O", "ωB97M-V_charge_e": 0.427, "B3LYP-D4_bond_length_Å": 0.97}, "ωB97M-V_levels_eV": {"highest filled": -8.029, "lowest empty": 0.292}, "ωB97M-V_dipole_D": 32.25, "ωB97M-V_SMD_solvation_energy_kJ_per_mol": -567.2, "B3LYP-D4_zero_point_energy_kJ_per_mol": 620.4, "symmetry_number": 0.5, "searched": {"relaxations by the learned potential": 580, "constitutions ranked by DFT": 85, "forms that DFT began to relax": 31}, "other_forms": [{"form": "[Ce(C₇H₄O₃)(H₂O)₇]⁺", "spin": "doublet", "shape": "capped square antiprismatic", "donors": {"phenolic O of C₇H₄O₃": 1, "carboxyl O of C₇H₄O₃": 1, "H₂O": 7}, "free_energy_above_it_with_no_outer_waters_kJ_per_mol": {"ωB97M-V": 5.6, "PBE0-D3(BJ)": 9.7, "r²SCAN-D4": 4.8, "LC-ωPBE-D3(BJ)": 11.3}}, {"form": "[Ce(C₇H₄O₃)(H₂O)₅]⁺", "spin": "doublet", "shape": "capped trigonal prismatic", "donors": {"phenolic O of C₇H₄O₃": 1, "carboxyl O of C₇H₄O₃": 1, "H₂O": 5}, "free_energy_above_it_with_no_outer_waters_kJ_per_mol": {"ωB97M-V": -0.2, "PBE0-D3(BJ)": -5.4, "r²SCAN-D4": 0.8, "LC-ωPBE-D3(BJ)": -6.4}}], "B3LYP-D4_harmonic_wavenumbers_cm⁻¹": "13i 26 33 45 54 69 72 77 82 83 92 97 102 105 109 113 122 127 135 140 147 170 177 195 200 213 220 230 233 248 254 266 268 276 277 280 292 323 370 373 376 386 386 396 416 451 549 579 606 667 725 781 826 832 885 895 991 1016 1055 1107 1144 1160 1253 1279 1359 1378 1477 1489 1551 1564 1565 1568 1569 1569 1571 1597 1647 3169 3183 3191 3204 3758 3760 3761 3761 3761 3762 3838 3839 3839 3840 3841 3841", "B3LYP-D4_atoms_Å": "Ce 0.000 0.000 0.000; O -0.576 -0.731 2.096; C -1.660 -1.120 2.738; C -1.643 -1.127 4.158; C -2.741 -1.537 4.902; C -3.913 -1.967 4.259; C -3.949 -1.976 2.869; C -2.856 -1.556 2.083; C -3.010 -1.594 0.591; O -3.976 -2.213 0.085; O -2.151 -0.973 -0.141; H -0.726 -0.796 4.653; H -2.688 -1.524 5.995; H -4.781 -2.290 4.838; H -4.852 -2.308 2.353; O 1.893 1.287 -1.363; O 0.004 2.232 1.391; O -1.442 1.884 -1.142; O 2.309 -0.044 1.314; O 0.807 -2.464 -0.246; O -0.202 -0.637 -2.550; H 2.474 1.862 -0.841; H 1.572 1.846 -2.089; H 0.562 2.181 2.183; H 0.284 3.042 0.936; H -1.038 2.763 -1.207; H -1.714 1.662 -2.046; H 3.066 -0.397 0.822; H 2.249 -0.595 2.111; H 1.315 -2.677 -1.044; H 1.339 -2.800 0.493; H -0.785 -1.395 -2.714; H 0.620 -0.842 -3.023", "forms_compared_with_outer_waters": {"about": "Each is from its own search, and as DFT left it. Their free energies are by ωB97M-V and the learned potential's vibrations, and are unsure by about 10 kJ/mol. ", "forms": [{"form": "[Ce(C₇H₄O₃)(H₂O)₆]⁺", "spin": "doublet", "shape": "square antiprismatic", "donors": {"phenolic O of C₇H₄O₃": 1, "carboxyl O of C₇H₄O₃": 1, "H₂O": 6}, "free_energy_kJ_per_mol": 0}, {"form": "[Ce(C₇H₄O₃)(H₂O)₇]⁺", "spin": "doublet", "shape": "tricapped trigonal prismatic", "donors": {"phenolic O of C₇H₄O₃": 1, "carboxyl O of C₇H₄O₃": 1, "H₂O": 7}, "free_energy_kJ_per_mol": 21}]}, "its_clusters_with_outer_waters": [{"hydrogen_bonds_given_to_the_outer_waters": 12, "hydrogen_bonds_taken_from_them": 5, "ωB97M-V_charge_on_them_e": 0.36, "B3LYP-D4_bonds_to_the_centre_Å": {"phenolic O of C₇H₄O₃": [2.367], "carboxyl O of C₇H₄O₃": [2.393], "H₂O": [2.557, 2.577, 2.647, 2.653, 2.675, 2.703]}, "ωB97M-V_chemical_potential_less_that_with_no_outer_waters_kJ_per_mol": -27.5}], "the_first_cluster's_B3LYP-D4_atoms_Å": "Ce 0.000 0.000 0.000; O -1.045 -0.428 2.080; C -1.824 -1.432 2.455; C -1.660 -1.986 3.751; C -2.450 -3.037 4.201; C -3.450 -3.578 3.377; C -3.636 -3.041 2.109; C -2.843 -1.984 1.618; C -3.113 -1.485 0.234; O -4.214 -1.771 -0.315; O -2.226 -0.795 -0.372; H -0.883 -1.563 4.392; H -2.287 -3.441 5.204; H -4.071 -4.407 3.725; H -4.408 -3.448 1.454; O 1.914 1.151 -1.523; O 0.636 2.178 1.363; O -1.281 2.017 -0.964; O 2.395 -0.449 1.104; O 0.365 -2.518 0.255; O -0.088 -0.910 -2.491; H 2.530 1.622 -0.922; H 1.634 1.803 -2.215; H 0.564 1.942 2.316; H 1.588 2.349 1.210; H -0.765 2.860 -0.961; H -1.450 1.833 -1.914; H 2.772 -1.232 0.641; H 2.369 -0.673 2.070; H -0.267 -3.171 -0.137; H 1.265 -2.770 -0.040; H -0.666 -1.681 -2.724; H 0.822 -1.131 -2.785; O 1.011 2.877 -3.415; H 0.209 2.385 -3.703; H 1.541 3.079 -4.221; O 3.341 2.031 0.652; H 4.243 2.294 0.885; H 3.235 1.083 0.913; O 2.663 -1.122 -2.753; H 2.566 -0.221 -2.347; H 3.233 -1.018 -3.528; O -1.835 -2.884 -3.139; H -2.712 -2.410 -3.160; H -1.739 -3.320 -4.000; O -1.214 1.278 -3.637; H -1.872 1.071 -4.316; H -0.823 0.415 -3.347; O 3.027 -2.598 -0.504; H 3.773 -3.215 -0.480; H 3.041 -2.164 -1.393; O -1.445 -4.244 -0.805; H -1.095 -5.129 -0.986; H -1.620 -3.847 -1.693; O 0.244 4.313 -1.217; H 0.620 3.929 -2.045; H 0.966 4.270 -0.571; O 2.236 -0.880 3.788; H 1.574 -0.170 3.974; H 3.044 -0.604 4.246; O -4.160 -1.548 -2.971; H -4.207 -1.555 -1.970; H -4.007 -0.622 -3.210; O 0.267 1.006 3.825; H -0.277 1.312 4.565; H -0.323 0.424 3.252; O 2.517 3.452 -5.653; H 3.379 3.006 -5.647; H 2.733 4.396 -5.727"}], "run_times": ["a search by a learned potential (OrbMol-v2, with a cheap continuum), with single points by B3LYP-D4 in C-PCM water in PySCF, 3 runs (3 to 31 atoms): 18 to 640 s each on 8 vCPUs (AMD EPYC).", "relaxation of the likeliest forms by B3LYP-D4 in C-PCM water, in PySCF, 5 runs (28 to 36 atoms): 551 to 5,637 s each on 16 vCPUs (AMD EPYC, Intel Xeon).", "a search by a learned potential (OrbMol-v2, with a cheap continuum), with single points and forces by B3LYP-D4 in C-PCM water in PySCF (31 atoms): 680 s on 8 vCPUs (AMD EPYC).", "a search by a learned potential (OrbMol-v2, with a cheap continuum and a closed-shell stand-in for the centre), with single points by B3LYP-D4 in C-PCM water in PySCF (28 atoms): 506 s on 8 vCPUs (AMD EPYC).", "a search by a learned potential (OrbMol-v2, with a cheap continuum and a closed-shell stand-in for the centre), with single points and forces by B3LYP-D4 in C-PCM water in PySCF (28 atoms): 740 s on 8 vCPUs (AMD EPYC).", "relaxation of the likeliest forms by B3LYP-D4 in C-PCM water, in PySCF, 2 runs (14 to 19 atoms): 64 to 372 s each on 8 vCPUs (AMD EPYC).", "relaxation of the likeliest forms by B3LYP-D4 in C-PCM water, in PySCF (3 atoms): 17 s on 4 vCPUs (AMD EPYC).", "vibrations by B3LYP-D4 in C-PCM water, in PySCF, 2 runs (3 to 14 atoms): 5 to 431 s each on 4 vCPUs (AMD EPYC, Intel Xeon).", "def2-TZVPD single points in PySCF, in four functionals in SMD water, and in ωB97M-V also in C-PCM and a vacuum, 5 runs (3 to 25 atoms): 11 to 1,155 s each on 4 vCPUs (AMD EPYC, Intel Xeon).", "def2-TZVPD single points in PySCF, in four functionals in SMD water, and in ωB97M-V also in C-PCM and a vacuum, 8 runs (27 to 30 atoms): 748 to 2,416 s each on 8 vCPUs (AMD EPYC, Intel Xeon).", "vibrations by B3LYP-D4 in C-PCM water, in PySCF, 8 runs (28 to 36 atoms): 1,016 to 2,455 s each on 32 vCPUs (AMD EPYC, Intel Xeon).", "vibrations by B3LYP-D4 in C-PCM water, in PySCF, 2 runs (22 to 25 atoms): 736 to 1,107 s each on 16 vCPUs (AMD EPYC).", "a search of outer waters by a learned potential (OrbMol-v2, with a cheap continuum), 9 runs (50 to 72 atoms): 556 to 2,372 s each on 32 vCPUs (AMD EPYC, Intel Xeon).", "relaxation with outer waters by B3LYP-D4 in C-PCM water, in PySCF, 12 runs (61 to 72 atoms): 1,302 to 7,374 s each on 32 vCPUs (AMD EPYC, Intel Xeon).", "a search of outer waters by a learned potential (OrbMol-v2, with a cheap continuum), with a closed-shell stand-in for the centre, 6 runs (61 to 72 atoms): 1,698 to 4,098 s each on 32 vCPUs (AMD EPYC).", "def2-TZVPD single points in PySCF, in three functionals in SMD water, 4 runs (61 to 64 atoms): 1,321 to 1,954 s each on 32 vCPUs (AMD EPYC, Intel Xeon).", "vibrations with outer waters by B3LYP-D4 in C-PCM water, in PySCF, 25 runs (50 to 69 atoms): 1,263 to 6,090 s each on 32 vCPUs (AMD EPYC, Intel Xeon).", "relaxation with outer waters by B3LYP-D4 in C-PCM water, in PySCF, 3 runs (50 atoms): 696 to 739 s each on 16 vCPUs (Intel Xeon).", "def2-TZVPD single points in PySCF, in three functionals in SMD water, 3 runs (50 atoms): 992 to 1,303 s each on 16 vCPUs (AMD EPYC).", "a search by a learned potential (OrbMol-v2, with a cheap continuum), with single points by B3LYP-D4 in C-PCM water in PySCF (39 atoms): 3,241 s on 16 vCPUs (AMD EPYC).", "relaxation of the likeliest forms by B3LYP-D4 in C-PCM water, in PySCF, 3 runs (39 atoms): 2,994 to 6,659 s each on 32 vCPUs (AMD EPYC, Intel Xeon).", "a search by a learned potential (OrbMol-v2, with a cheap continuum), with single points and forces by B3LYP-D4 in C-PCM water in PySCF (39 atoms): 3,613 s on 16 vCPUs (AMD EPYC).", "a search by a learned potential (OrbMol-v2, with a cheap continuum and a closed-shell stand-in for the centre), with single points by B3LYP-D4 in C-PCM water in PySCF (39 atoms): 3,799 s on 16 vCPUs (AMD EPYC).", "a search by a learned potential (OrbMol-v2, with a cheap continuum and a closed-shell stand-in for the centre), with single points and forces by B3LYP-D4 in C-PCM water in PySCF (39 atoms): 4,165 s on 16 vCPUs (AMD EPYC).", "def2-TZVPD single points in PySCF, in four functionals in SMD water, and in ωB97M-V also in C-PCM and a vacuum, 8 runs (33 to 36 atoms): 1,169 to 2,232 s each on 16 vCPUs (AMD EPYC, Intel Xeon).", "def2-TZVPD single points in PySCF, in three functionals in SMD water, 2 runs (69 to 72 atoms): 1,890 to 2,889 s each on 60 vCPUs (AMD EPYC, Intel Xeon)."]}